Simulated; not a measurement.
{"formula": "BaNiSi2", "space_group": "Pmmn", "property": "plasma frequency and Fermi velocity", "method": {"name": "r²SCAN", "program": "The DFT code and BoltzTraP2 26.3.1", "known_error": "In our tests on 28 metals, its plasma frequencies missed the measured ones by 13% in the median and were mostly too high, most of all in the magnets Fe and FeSn, at 1.7 and 2.6 times the measured."}, "notes": ["BoltzTraP2 interpolated the bands from 1356 irreducible k-points. The sums over the Fermi surface are at 300 K, without spin–orbit coupling. The plasma frequency is Drude's, unscreened. All electrons are taken to have one mean free path λ, which isn't calculated. Correlations that make electrons heavier are left out."], "values": {"plasma_frequency_eV": 3.7, "rms_fermi_velocity_1e5_m_per_s": 5.32, "resistivity_times_mean_free_path_1e-16_ohm_m2": 20.3, "lowest_plasma_frequency_eV": 1.04, "highest_plasma_frequency_eV": 4.75, "resistivity_times_mean_free_path_along_best_axis_1e-16_ohm_m2": 12.4, "resistivity_times_mean_free_path_along_worst_axis_1e-16_ohm_m2": 158}, "structure": {"origin_choice": 2, "cell": {"a": 3.932, "b": 6.473, "c": 6.508}, "sites": [["Ba", "2a", 0.25, 0.25, 0.113], ["Ni", "2b", 0.25, 0.75, 0.4275], ["Si", "4e", 0.25, 0.0555, 0.6197]], "relaxed_in": "r²SCAN", "starting_structure": "a calculated one from the Alexandria database"}, "ground_state": {"method": "r²SCAN", "program": "dft", "energy_above_hull_meV_per_atom": 0, "magnetic_order": "none"}, "notes_on_the_results": {"notes": ["The plasma frequency is 4.75 eV along a, 4.18 along b and 1.04 along c, with a root mean square of 3.70. On their own k-mesh, these sums have 0.38 states per eV and atom at the Fermi level.", "The resistivity times λ is 12.4 × 10⁻¹⁶ Ω m² along a, 16.5 along b and 158 along c, with a harmonic mean of 20.3."]}, "run_times": {"this_property": ["r²SCAN single point with band energies (8 atoms, 300 k-points, bands at 81 k-points): 16 s on 4 vCPUs (AMD EPYC).", "r²SCAN single point with band energies, 6 runs (8 atoms, 300 k-points): from 7 s (bands at 208 k-points) to 13 s (bands at 1,356 k-points) on 16 vCPUs (AMD EPYC), summing to 62 s.", "BoltzTraP2, band interpolation and Boltzmann transport, 4 runs (8 atoms, 5 bands): from 5 s (81 irreducible k-points) to 12 s (1,356 irreducible k-points) on 4 vCPUs (AMD EPYC), summing to 29 s.", "Together these used 20 vCPU-minutes."]}}